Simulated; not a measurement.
{"material": "amorphous Ga₃₀In₂₉Sn₂₉Zn₁₂ oxide", "nominal_atomic_percent": {"Ga": 11.61, "In": 11.22, "O": 61.32, "Sn": 11.22, "Zn": 4.64}, "how_its_cells_were_made": "The learned potential PET-MAD-S 1.6 cooled 6 melts of about 98 atoms (starting temperature 3600 to 4200 K) at 78 to 93 K/ps, with its pressure corrected to DFT's, to 45% of their starting temperature, and then to 300 K in a few ps. VASP, in r²SCAN+rVV10 without spin, then relaxed each glass's atoms and volume at 0 K. Springs kept the hot anions from pairing. So fast a quench leaves more disorder than a real glass has, and the composition may really crystallise or unmix.", "cell": "Number 4 of 6. One cell's values scatter about the glass's.", "atoms_in_the_cell": {"Ga": 12, "In": 10, "O": 60, "Sn": 11, "Zn": 5}, "structure": {"method": "A learned potential's quench, last relaxed in r²SCAN+rVV10 by our DFT code.", "cubic_cell_side_angstrom": 10.646, "positions_angstrom": {"Ga": [[3.29, 0.94, 9.2], [5.02, 10.08, 6.38], [9.41, 6.75, 0.32], [7.63, 4.43, 7.35], [7.74, 9.15, 5.9], [6.15, 2.16, 8.19], [7.64, 0.09, 3.47], [0.7, 2.77, 8.29], [6.92, 3.39, 4.62], [5.5, 1.14, 0.72], [5.91, 8.94, 2.35], [4.35, 7.44, 4.18]], "In": [[3.98, 4.24, 9.73], [8.97, 1.45, 6.04], [1.04, 6.0, 3.57], [6.85, 4.39, 1.38], [2.91, 8.45, 1.63], [1.94, 8.25, 6.02], [9.29, 2.95, 2.77], [1.81, 1.03, 1.16], [1.77, 0.63, 6.39], [8.07, 6.92, 3.5]], "O": [[5.3, 2.9, 1.44], [6.44, 10.1, 4.91], [4.97, 8.06, 0.98], [2.06, 5.18, 9.73], [4.15, 10.28, 8.18], [2.43, 4.9, 2.16], [7.78, 6.45, 1.34], [5.98, 7.27, 3.41], [4.53, 5.92, 5.37], [9.09, 10.19, 4.99], [9.09, 0.21, 9.92], [7.15, 9.01, 10.43], [3.85, 0.41, 0.32], [3.82, 0.71, 5.7], [10.22, 7.62, 3.37], [2.63, 7.31, 3.45], [1.36, 9.84, 2.08], [10.04, 8.49, 0.26], [0.54, 2.64, 1.98], [6.34, 9.02, 7.29], [10.5, 4.32, 3.99], [2.24, 8.32, 10.32], [4.19, 8.41, 5.83], [1.39, 0.37, 9.87], [2.26, 1.92, 7.94], [0.32, 1.73, 5.37], [8.36, 7.43, 5.59], [1.52, 9.84, 4.75], [9.35, 5.22, 7.45], [7.7, 4.56, 3.31], [1.01, 6.42, 5.83], [1.08, 4.13, 7.14], [9.75, 1.93, 7.93], [0.1, 7.24, 8.55], [5.9, 3.26, 6.54], [4.55, 2.4, 9.01], [2.87, 7.33, 7.7], [3.89, 4.91, 7.67], [8.34, 3.53, 5.86], [8.84, 9.1, 7.68], [6.28, 0.2, 2.09], [8.19, 6.61, 9.53], [7.81, 8.94, 2.67], [7.23, 0.89, 7.32], [9.41, 0.31, 2.47], [1.15, 9.6, 7.51], [7.89, 1.89, 4.01], [6.64, 1.1, 9.86], [10.51, 5.62, 1.23], [5.06, 7.36, 9.02], [6.79, 6.07, 7.29], [5.16, 3.51, 4.08], [2.67, 3.81, 4.58], [8.29, 2.96, 0.93], [2.76, 2.97, 0.45], [5.56, 5.26, 0.04], [10.62, 3.23, 9.94], [2.81, 1.63, 2.97], [4.22, 9.25, 3.14], [7.43, 3.4, 8.86]], "Sn": [[1.15, 4.22, 0.67], [8.8, 7.08, 7.64], [3.71, 3.39, 2.63], [10.56, 9.61, 3.5], [4.88, 6.79, 7.16], [8.82, 2.2, 9.79], [6.37, 7.13, 10.48], [7.43, 10.08, 8.8], [4.14, 3.98, 5.86], [1.5, 5.9, 7.92], [0.61, 9.17, 9.43]], "Zn": [[3.47, 0.1, 3.93], [8.7, 9.77, 0.95], [3.71, 8.7, 9.19], [10.25, 4.54, 5.87], [1.2, 2.7, 4.0]]}}, "density": {"method": "The volume that VASP's r²SCAN+rVV10 gave after the learned potential's quench.", "known_error": "It was 4% from the measured density (root mean square) in 45 oxide glasses and dense films.", "g_per_cm3": 6.3}, "thermal_conductivity": {"method": "Calculated by the harmonic theory of Allen and Feldman, in r²SCAN+rVV10 without spin, by our plane-wave PAW DFT code. That relaxed the cell's atoms again at its volume, to 0.003 eV/Å, and found its force constants by perturbation theory, at 500 eV and Γ. They were interpolated to 4×4×4 wavevectors, with the long-ranged forces of the Born charges. A mode's diffusivity sums its couplings to the others by the heat flux, and we gave that sum's delta function a Gaussian's standard deviation of 1.1 meV, which is four spacings of the lower half of the modes. The modes have Bose–Einstein statistics, and the structure is frozen at every temperature. Anharmonicity, the long free paths of sound waves, any electrons' heat and a film's interfaces are left out.", "known_error": "It usually reads low, and it failed its check on films. For about 55 bulk oxide glasses at room temperature, it gave a median 0.8 of the measured value, and 0.65 to 1.1 for eight in ten. About a quarter of those were measured as diffusivities, which we multiplied by our own heat capacities. For 19 oxide and nitride films the median was 0.8 too, but that range was 0.5 to 1.6, and it predicted the changes between one laboratory's films no better than assuming none. In–Zn and In–Ga–Zn oxides read 0.45 to 0.75, and no oxide of Hf or Zr could be checked. Other temperatures are nearly unchecked, and the cold values can be much lower still, as Si₃N₄'s was at 100 K.", "cautions": ["Some of these results are doubtful; see the notes after them."], "at_300_k_w_per_m_k": 0.841, "along_x_y_and_z_at_300_k_w_per_m_k": [0.83, 0.757, 0.936], "by_temperature_w_per_m_k": {"100 K": 0.464, "150 K": 0.616, "200 K": 0.719, "250 K": 0.791, "300 K": 0.841, "400 K": 0.902, "500 K": 0.936, "600 K": 0.955}, "notes_on_the_results": {"cautions": ["In this cell, some interpolated modes away from Γ are imaginary, and are left out."]}}, "dielectric_response": {"method": "Perturbation theory in r²SCAN+rVV10 by our DFT code, on a shifted 2×2×2 mesh, with the ions' part from the harmonic modes at Γ. One soft mode can dominate that part in a cell.", "known_error": "These weren't themselves checked against measurements. In 356 oxide cells both constants were a median 2% above those of a method in VASP, whose static constant erred by about 25% against measured oxides. That one was 1.6 to 1.8 times too high for five of nine films with much La or Zr, and only 0.4 to 0.6 of the four highest measured constants, those of Nb₂O₅, SrTa₂O₆, LaLuO₃ and a bismuth borate.", "electronic_dielectric_constant": 4.26, "static_dielectric_constant": 21.2, "mean_born_charges_e": {"Ga": 3.03, "In": 3.34, "O": -2.09, "Sn": 4.06, "Zn": 2.17}}, "run_times": ["r²SCAN+rVV10 relaxation, perturbation theory with a field and Allen–Feldman sums in our DFT code (98 atoms): 635 s on 16 vCPUs (AMD EPYC)."]}